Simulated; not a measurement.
{"step": "HCHO* → HCO* + H*", "covered_by": "acac*, 4 in the cell, or 2.3 a nm²", "abbreviations": {"acac": "acetylacetonate, C5H7O2"}, "face": "Mo(110)", "about": "Part of a network of reactions for the thermal atomic layer deposition of Mo on itself. The slab was cut from the crystal at rev-vdW-DF2's lattice (a = 3.149 Å), and is 6.7 Å thick, with its lowest 50% of atoms held. In rev-vdW-DF2's tests of this slab with Cl, CO and an adatom, a finer k-mesh than the energies' moved an energy of adsorption by up to 0.03 eV (1.5%), a wider cell (where the site was the same) by 0.02 eV (0.8%), and more held layers by 0.02 eV (0.9%), where the percentages are of those energies' mean size. ", "method": "Plane-wave PAW DFT in our DFT code. rev-vdW-DF2 made the structures and vibrations, from starts that learned potentials proposed, and r²SCAN+rVV10, optB88-vdW and RPBE are single points on those structures. optB88-vdW is close kin to rev-vdW-DF2, so their agreement shows little. RPBE has no dispersion, so it binds large fragments too weakly, to the slab and to each other. A star marks what is adsorbed. Energies are electronic, with no zero-point energy unless they say so. PET-MAD ran with D3 dispersion. The slab is Mo100, with its lowest 50 atoms held, in a cell of 1.75 nm² by 25 Å, with a dipole correction. Its k-mesh is 2×2 shifted for structures and 3×3 for energies, which are extrapolated from a Gaussian smearing of 0.2 eV. Each energy had a search for lower electronic states. rev-vdW-DF2's also tested for a magnet, and the other methods have spin only where it found one. In a bond or a structure the slab's atoms are marked (s) and the layer's (l), and z is from the slab's highest atom under the layer alone. Atoms count as bonded within 1.22 times the sum of their covalent radii plus 0.1 Å, and hollows of different stacking aren't told apart. Wavenumbers are with the slab held still, so by the reduced mass the stretch of a bond to one of its atoms is too low, by up to about half where that atom is much the lighter. The layer is held still too, so the stretch of a heavy atom's bond to one of its light atoms can be several times too low. The layer's copies are spectators, and whatever the equation names is added to them. Every structure has that same count, which stay whole on the slab but are arranged anew, and its energy is taken against the layer alone, as its own search arranged it, which needn't be the lowest way. What is added can squeeze the spectators into the rest of a small cell, which can cost more than on a wide face at this coverage. Only a metal atom that is added, bare or in a complex, may bond to spectators, and not if one of its ligands is their like. Any other bond to one counts as another species, and so as another step. Whether such a layer would form, or last at a process's temperature, isn't tested here. Each reactant and product is at its lowest found, in a cell of its own with the whole layer.", "the_layer_alone_in_rev-vdW-DF2": {"copies_by_their_bonds": {"C to 1 Mo (×2); C to 2 Mo; O to 2 Mo (×2)": 3, "C to 2 Mo (×3); O to 2 Mo; O to 3 Mo": 1}}, "search": "The learned potential PET-MAD began 18 scans and 40 guesses with the bonds half made, tried tops in 64 further arrangements of the spectators, and refined the lowest. DFT tried 3 of its lowest paths, and a lower one may exist. Moves between sites, of the spectators too, are taken to be faster than the step.", "known_errors": ["Against 15 barriers of small molecules on Ru, Rh, Ir and NiAl, derived from measurements (three are those of functionals that match molecular beams, one of them RPBE), the mean absolute error was 0.41 eV (46% of the mean size) in rev-vdW-DF2, 0.50 (55%) in r²SCAN+rVV10, 0.35 (39%) in optB88-vdW and 0.16 (18%) in RPBE. On average rev-vdW-DF2 put the 7 from the gas 0.56 eV (77%) too low, the 5 splittings on the surface 0.29 eV (31%) too low and the 3 recombinations 0.28 eV (22%) too high. In rev-vdW-DF2, 29 differences between them of over 0.2 eV (0.87 on average) were 58% off, and 86% had the right sign. So rev-vdW-DF2 missed our pass mark (0.2 eV and 25%, with differences under 50% off and 85% right in sign). RPBE met it. Trends between faces are barely tested. No measured case had a halogen, a precursor or a large ligand, or was on Mo or a silicide.", "That check is of clean faces. Among spectators only two values were checked, water's binding among O on Ru and CO's barrier to burning among O on Rh (with 0.44 of a layer, against the measured 0.5), and the mean absolute error was 0.18 eV (20% of the mean size) in rev-vdW-DF2, 0.33 (37%) in r²SCAN+rVV10, 0.18 (21%) in optB88-vdW and 0.27 (30%) in RPBE. These are too few for a pass.", "A lower arrangement may exist. A fragment that is no step's reactant has seldom had such a start.", "Of 161 random states and tops on covered faces, a search twice as long from another seed found one lower by over 0.1 eV for 29 (18%), by 1.12 eV at most, and only a higher one for 25. It found one for 1 of the 2 that had none.", "In 14 random cases with no spin in the narrower cells, VASP's r²SCAN+rVV10 gave the saddles' heights over their two ends within 0.008 eV of this program's on average (1.0% of their mean size), and 0.04 eV at worst."], "outcome": "The top is a saddle that was converged on DFT's forces, with a negative curvature along its mode. DFT relaxations from its two sides gave the structures before and after it. Those could stop at 0.05 eV/Å, so either may be a shelf and no true minimum.", "top_above_the_reactants_eV": {"clean": {"rev-vdW-DF2": 0.41, "r²SCAN+rVV10": 0.43, "optB88-vdW": 0.43, "RPBE": 0.42}}, "top_above_the_free_molecule_eV": {"covered": {"rev-vdW-DF2": -1.7, "r²SCAN+rVV10": -1.93, "optB88-vdW": -1.59, "RPBE": -0.68, "range": "1.25 eV, 85% of their mean size (0.34 eV without RPBE)", "signs": "agree"}, "clean": {"rev-vdW-DF2": -1.98, "r²SCAN+rVV10": -2.25, "optB88-vdW": -1.9, "RPBE": -1.15}}, "top_above_the_products_eV": {"covered": {"rev-vdW-DF2": 0.74, "r²SCAN+rVV10": 0.86, "optB88-vdW": 0.7, "RPBE": 0.59, "range": "0.27 eV, 37% of their mean size (0.16 eV without RPBE)"}, "clean": {"rev-vdW-DF2": 0.87, "r²SCAN+rVV10": 0.93, "optB88-vdW": 0.88, "RPBE": 0.84}}, "reaction_energy_eV": {"covered": {"rev-vdW-DF2": -0.42, "signs": "agree"}, "clean": {"rev-vdW-DF2": -0.46, "r²SCAN+rVV10": -0.49, "optB88-vdW": -0.44, "RPBE": -0.42}}, "rise_of_the_top_from_the_clean_face_eV": {"rev-vdW-DF2": 0.29, "r²SCAN+rVV10": 0.31, "optB88-vdW": 0.3, "RPBE": 0.47, "range": "0.18 eV, 53% of their mean size (0.02 eV without RPBE)", "signs": "agree"}, "rates": {"about": "By transition-state theory, at kT/h over the highest in free energy of the top and the two sides, with no tunnelling, diffusion or count of equivalent paths. Where two fragments meet, a constant is per site, and is to be multiplied by both coverages. The adsorbate's atoms vibrate harmonically on a rigid slab, with imaginary modes and those under 50 cm⁻¹ raised to that, which understates the entropy of what is loosely bound. They leave out the layer's own vibrations and the entropy of its arrangements.", "°C": [200, 300, 400], "forward": {"rev-vdW-DF2_zero_point_change_to_the_top_eV": -0.12, "rev-vdW-DF2_prefactor_over_the_top_at_300_°C_per_s": "8.3e+12", "log10_rate_constant_per_s": {"rev-vdW-DF2": [10.6, 11.1, 11.4], "r²SCAN+rVV10": [8.4, 9.2, 9.8], "optB88-vdW": [12.0, 12.2, 12.4], "RPBE": [13.0, 13.1, 13.1], "range": [4.6, 3.9, 3.3], "range_without_RPBE": [3.6, 3.0, 2.6]}}, "backward": {"rev-vdW-DF2_zero_point_change_to_the_top_eV": -0.02, "rev-vdW-DF2_prefactor_over_the_top_at_300_°C_per_s": "1.1e+13", "log10_rate_constant_per_s": {"rev-vdW-DF2": [5.3, 6.7, 7.6], "r²SCAN+rVV10": [4.0, 5.6, 6.7], "optB88-vdW": [5.7, 7.0, 8.0], "RPBE": [6.7, 7.9, 8.8], "range": [2.7, 2.3, 2.1], "range_without_RPBE": [1.7, 1.4, 1.3]}}, "from_the_gas": {"about": "Of an ideal gas that is trapped at every collision, and then either leaves or takes this step, on 15 sites a nm². It assumes a free way to where the path begins, which may be a ready hole in the layer, so the real chance may be orders of magnitude lower.", "collisions_per_site_and_s_at_10_Pa": [15000.0, 13000.0, 12000.0], "log10_chance_per_collision_if_the_way_in_is_free": {"rev-vdW-DF2": [0.0, 0.0, 0.0], "r²SCAN+rVV10": [0.0, 0.0, 0.0], "optB88-vdW": [0.0, 0.0, 0.0], "RPBE": [0.0, 0.0, 0.0], "range": [0.0, 0.0, 0.0], "range_without_RPBE": [0.0, 0.0, 0.0]}}}, "in_rev-vdW-DF2": {"apart": {"HCHO*": "C to 3 Mo; H to 1 Mo; O to 2 Mo", "HCO*": "C to 3 Mo; O to 2 Mo", "H*": "H to 3 Mo"}, "along_the_path": {"before": {"eV_against_the_top_on_the_structures_mesh": -0.36, "parting_C1–H2_Å": 1.14, "bonded": "C to 2 Mo; H to 1 Mo; O to 2 Mo"}, "top": {"eV_against_the_top_on_the_structures_mesh": 0.0, "parting_C1–H2_Å": 1.54, "bonded": "C to 2 Mo; H to 1 Mo; O to 2 Mo"}, "after": {"eV_against_the_top_on_the_structures_mesh": -0.45, "parting_C1–H2_Å": 2.73, "bonded": "C to 2 Mo; H to 3 Mo; O to 2 Mo"}}, "at_the_top": {"bonds_to_the_slab_Å": {"C1–Mo(s)": [2.12, 2.3], "H2–Mo(s)": [1.83], "O4–Mo(s)": [2.19, 2.23]}, "own_bonds_Å": {"C1–H3": 1.1, "C1–O4": 1.37}, "bader_charge_e": -1.05, "bader_charges_e": {"C1": 0.14, "H2": -0.14, "H3": 0.05, "O4": -1.09}, "work_function_eV": {"the_layer_alone": 3.74, "with_it": 3.66}, "wavenumbers_cm-1": "958i 201 234 317 386 559 693 824 1036 1207 1644 2925", "to_the_nearest_spectators_Å": ["O4–H(l) 2.48", "H2–C(l) 2.57", "C1–O(l) 3.39"], "structure_Å": "C1 0.00 0.00 1.60; H2 1.33 -0.76 1.47; H3 -0.01 0.63 2.51; O4 -0.91 -1.02 1.65; Mo(s) -1.56 0.13 -0.09; Mo(s) 1.23 0.10 -0.13; Mo(s) -0.58 -2.39 -0.08; H(l) -2.82 -0.70 3.19; C(l) 2.07 -3.15 2.06; O(l) -0.98 3.24 1.39"}}, "notes": ["Some of the clean face's values are from a cell of another width."], "doubts": ["The barrier to getting through the layer from the gas has no estimate here, and may be what limits this step."], "run_times": ["a search for a fragment's layers with the learned potential PET-MAD (212 atoms): 4,289 s on 16 vCPUs (AMD EPYC).", "anneals by molecular dynamics, and relaxations with a learned potential, and not DFT (156 atoms): 136 s on one shared H100.", "relaxations with a learned potential, and not DFT (156 atoms): 3 s on one shared H100.", "rev-vdW-DF2 relaxation of a slab in our DFT code, 4 runs (156 atoms): 498 to 811 s each on 16 vCPUs (AMD EPYC).", "a run of our DFT code that needed more memory, 3 runs (156 to 160 atoms): 304 to 1,081 s each on 16 vCPUs (AMD EPYC, Intel Xeon).", "rev-vdW-DF2 single point on a slab in our DFT code, with a search for lower electronic states, 3 runs (156 to 160 atoms): 279 to 485 s each on 32 vCPUs (AMD EPYC).", "a search for a fragment's poses with the learned potential PET-MAD (104 atoms): 108 s on 16 vCPUs (AMD EPYC).", "a search for a step's saddles with the learned potential PET-MAD, 2 runs (104 to 160 atoms): 642 to 1,883 s each on 16 vCPUs (AMD EPYC).", "a search for a fragment's poses among spectators with the learned potential PET-MAD (160 atoms): 1,090 s on 16 vCPUs (AMD EPYC).", "rev-vdW-DF2 search for a saddle and its ends in our DFT code, with the learned potential PET-MAD choosing the steps (160 atoms): 2,193 s on 16 vCPUs (AMD EPYC).", "r²SCAN+rVV10 single point on a slab in our DFT code, with a search for lower electronic states, 2 runs (156 to 160 atoms): 420 to 788 s each on 16 vCPUs (AMD EPYC, Intel Xeon).", "optB88-vdW single point on a slab in our DFT code, with a search for lower electronic states, 2 runs (156 to 160 atoms): 179 to 251 s each on 16 vCPUs (AMD EPYC, Intel Xeon).", "RPBE single point on a slab in our DFT code, with a search for lower electronic states, 2 runs (156 to 160 atoms): 149 to 244 s each on 16 vCPUs (AMD EPYC, Intel Xeon).", "rev-vdW-DF2 single point on a slab in our DFT code, with a search for lower electronic states (156 atoms): 78 s on 16 vCPUs (AMD EPYC).", "rev-vdW-DF2 force constants of an adsorbate by finite differences in our DFT code (160 atoms): 1,076 s on 16 vCPUs (AMD EPYC)."]}